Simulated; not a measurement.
{"series": "Pd adatoms at steps of Hf", "what_changes": "the step", "about": "These values are gathered from the members' own records, and the series may have further members that aren't given here. A pair of members is compared in the methods that have both. The methods disagree on it if two put it in opposite orders, each by more than any stated margin, and it's otherwise too close to tell if one is within that margin. Signs are counted likewise. A percentage is null where the mean size is within the margin. Agreement between methods doesn't show that they're right.", "quantities": [{"quantity": "barrier for hopping along the step's foot, in eV", "methods_and_checks": ["Plane-wave PAW in the DFT code. Sites and paths were searched on a learned potential that was corrected to each member's first method, and were converged in every semilocal one, while any hybrid's values are single points. The steps lie only four to six rows apart, and wider terraces weren't tried. That, the slab's thinness and its k-mesh can each move a small value by a large part of itself. A barrier for hopping is the highest saddle on the lowest route that was found from the adatom's lowest site to a copy of it, less that site's energy. Against 5 measured barriers along steps, r²SCAN+rVV10's median error is 35% (0.27 eV), and against 10 measured Ehrlich–Schwoebel barriers it is 0.15 eV (120% of their mean size), with 0.68 eV the worst. PBEsol's are 39% and 136%, and RPBE's 30% and 98%. Always guessing the median measured value would err by 18% and 0.05 eV (44%), so both miss our marks. It was noticed afterwards that one measured descent probably counts from a trap at the step's brink. Counted so, r²SCAN+rVV10's median error falls to 0.10 eV (85%), which still misses. Real steps have kinks, at which descent can be easier."], "members": [{"member": "a B step (with a triangular microfacet) of Hf(0001)", "note": "Its own record lists a doubt.", "PBEsol": 0.121, "r²SCAN+rVV10": 0.159, "RPBE": 0.141}, {"member": "an A step (with a square microfacet) of Hf(0001)", "note": "Its own record lists a doubt.", "PBEsol": 0.515, "r²SCAN+rVV10": 0.548, "RPBE": 0.46}], "agreement": {"margin": 0.02, "all methods": {"on_each_member's_sign": {"agree": 2, "disagree": 0}, "on_each_pair's_order": {"agree": 1, "disagree": 0}}, "r²SCAN+rVV10 against PBEsol": {"on_each_member's_sign": {"agree": 2, "disagree": 0}, "on_each_pair's_order": {"agree": 1, "disagree": 0}, "mean_difference": 0.0355, "mean_absolute_difference_as_percent_of_the_mean_size": 11.2, "mean_absolute_difference_in_changes_between_members_as_percent_of_their_mean_size": 1.3}, "RPBE against PBEsol": {"on_each_member's_sign": {"agree": 2, "disagree": 0}, "on_each_pair's_order": {"agree": 1, "disagree": 0}, "mean_difference": -0.0175, "mean_absolute_difference_as_percent_of_the_mean_size": 11.8, "mean_absolute_difference_in_changes_between_members_as_percent_of_their_mean_size": 19.0}}}, {"quantity": "Ehrlich–Schwoebel barrier, by a hop, in eV", "methods_and_checks": ["Plane-wave PAW in the DFT code. Sites and paths were searched on a learned potential that was corrected to each member's first method, and were converged in every semilocal one, while any hybrid's values are single points. The steps lie only four to six rows apart, and wider terraces weren't tried. That, the slab's thinness and its k-mesh can each move a small value by a large part of itself. An Ehrlich–Schwoebel barrier is the descent's saddle less that of the terrace's hop. Against 5 measured barriers along steps, r²SCAN+rVV10's median error is 35% (0.27 eV), and against 10 measured Ehrlich–Schwoebel barriers it is 0.15 eV (120% of their mean size), with 0.68 eV the worst. PBEsol's are 39% and 136%, and RPBE's 30% and 98%. Always guessing the median measured value would err by 18% and 0.05 eV (44%), so both miss our marks. It was noticed afterwards that one measured descent probably counts from a trap at the step's brink. Counted so, r²SCAN+rVV10's median error falls to 0.10 eV (85%), which still misses. Real steps have kinks, at which descent can be easier."], "members": [{"member": "a B step (with a triangular microfacet) of Hf(0001)", "note": "Its own record lists a doubt.", "PBEsol": 1.139, "r²SCAN+rVV10": 1.11, "RPBE": 0.975}, {"member": "an A step (with a square microfacet) of Hf(0001)", "note": "Its own record lists a doubt.", "PBEsol": 1.005, "r²SCAN+rVV10": 0.929, "RPBE": 0.825}], "agreement": {"margin": 0.02, "all methods": {"on_each_member's_sign": {"agree": 2, "disagree": 0}, "on_each_pair's_order": {"agree": 1, "disagree": 0}}, "r²SCAN+rVV10 against PBEsol": {"on_each_member's_sign": {"agree": 2, "disagree": 0}, "on_each_pair's_order": {"agree": 1, "disagree": 0}, "mean_difference": -0.0525, "mean_absolute_difference_as_percent_of_the_mean_size": 4.9, "mean_absolute_difference_in_changes_between_members_as_percent_of_their_mean_size": 35.1}, "RPBE against PBEsol": {"on_each_member's_sign": {"agree": 2, "disagree": 0}, "on_each_pair's_order": {"agree": 1, "disagree": 0}, "mean_difference": -0.172, "mean_absolute_difference_as_percent_of_the_mean_size": 16.0, "mean_absolute_difference_in_changes_between_members_as_percent_of_their_mean_size": 11.9}}}, {"quantity": "Ehrlich–Schwoebel barrier, by exchange, in eV", "methods_and_checks": ["Plane-wave PAW in the DFT code. Sites and paths were searched on a learned potential that was corrected to each member's first method, and were converged in every semilocal one, while any hybrid's values are single points. The steps lie only four to six rows apart, and wider terraces weren't tried. That, the slab's thinness and its k-mesh can each move a small value by a large part of itself. An Ehrlich–Schwoebel barrier is the descent's saddle less that of the terrace's hop. Against 5 measured barriers along steps, r²SCAN+rVV10's median error is 35% (0.27 eV), and against 10 measured Ehrlich–Schwoebel barriers it is 0.15 eV (120% of their mean size), with 0.68 eV the worst. PBEsol's are 39% and 136%, and RPBE's 30% and 98%. Always guessing the median measured value would err by 18% and 0.05 eV (44%), so both miss our marks. It was noticed afterwards that one measured descent probably counts from a trap at the step's brink. Counted so, r²SCAN+rVV10's median error falls to 0.10 eV (85%), which still misses. Real steps have kinks, at which descent can be easier."], "members": [{"member": "a B step (with a triangular microfacet) of Hf(0001)", "note": "Its own record lists a doubt.", "PBEsol": 0.435, "r²SCAN+rVV10": 0.462, "RPBE": 0.576}, {"member": "an A step (with a square microfacet) of Hf(0001)", "note": "Its own record lists a doubt.", "PBEsol": 0.677, "r²SCAN+rVV10": 0.727, "RPBE": 0.914}], "agreement": {"margin": 0.02, "all methods": {"on_each_member's_sign": {"agree": 2, "disagree": 0}, "on_each_pair's_order": {"agree": 1, "disagree": 0}}, "r²SCAN+rVV10 against PBEsol": {"on_each_member's_sign": {"agree": 2, "disagree": 0}, "on_each_pair's_order": {"agree": 1, "disagree": 0}, "mean_difference": 0.0385, "mean_absolute_difference_as_percent_of_the_mean_size": 6.9, "mean_absolute_difference_in_changes_between_members_as_percent_of_their_mean_size": 9.5}, "RPBE against PBEsol": {"on_each_member's_sign": {"agree": 2, "disagree": 0}, "on_each_pair's_order": {"agree": 1, "disagree": 0}, "mean_difference": 0.189, "mean_absolute_difference_as_percent_of_the_mean_size": 34.0, "mean_absolute_difference_in_changes_between_members_as_percent_of_their_mean_size": 39.7}}}, {"quantity": "energy at the step's foot, from the terrace, in eV", "methods_and_checks": ["Plane-wave PAW in the DFT code. Sites and paths were searched on a learned potential that was corrected to each member's first method, and were converged in every semilocal one, while any hybrid's values are single points. The steps lie only four to six rows apart, and wider terraces weren't tried. That, the slab's thinness and its k-mesh can each move a small value by a large part of itself. It is negative where the step's foot binds the adatom more strongly than the terrace does. It wasn't checked against measurements."], "members": [{"member": "a B step (with a triangular microfacet) of Hf(0001)", "note": "Its own record lists a doubt.", "PBEsol": -0.348, "r²SCAN+rVV10": -0.417, "RPBE": -0.192}, {"member": "an A step (with a square microfacet) of Hf(0001)", "note": "Its own record lists a doubt.", "PBEsol": -0.5, "r²SCAN+rVV10": -0.584, "RPBE": -0.336}], "agreement": {"margin": 0.02, "all methods": {"on_each_member's_sign": {"agree": 2, "disagree": 0}, "on_each_pair's_order": {"agree": 1, "disagree": 0}}, "r²SCAN+rVV10 against PBEsol": {"on_each_member's_sign": {"agree": 2, "disagree": 0}, "on_each_pair's_order": {"agree": 1, "disagree": 0}, "mean_difference": -0.0765, "mean_absolute_difference_as_percent_of_the_mean_size": 18.0, "mean_absolute_difference_in_changes_between_members_as_percent_of_their_mean_size": 9.9}, "RPBE against PBEsol": {"on_each_member's_sign": {"agree": 2, "disagree": 0}, "on_each_pair's_order": {"agree": 1, "disagree": 0}, "mean_difference": 0.16, "mean_absolute_difference_as_percent_of_the_mean_size": 37.7, "mean_absolute_difference_in_changes_between_members_as_percent_of_their_mean_size": 5.3}}}, {"quantity": "adsorption energy at the step's foot, in eV", "methods_and_checks": ["Plane-wave PAW in the DFT code. Sites and paths were searched on a learned potential that was corrected to each member's first method, and were converged in every semilocal one, while any hybrid's values are single points. The steps lie only four to six rows apart, and wider terraces weren't tried. That, the slab's thinness and its k-mesh can each move a small value by a large part of itself. An adsorption energy is from the clean slab and the free atom, and is negative where the atom binds. Against 26 measured adsorption energies of metal atoms, nearly all on metals, r²SCAN+rVV10's median error is 26% (0.53 eV; always guessing the measured median gives 15%), and it binds too strongly in 21. That misses our mark of 10%."], "members": [{"member": "a B step (with a triangular microfacet) of Hf(0001)", "note": "Its own record lists a doubt.", "PBEsol": -5.86, "r²SCAN+rVV10": -5.872, "RPBE": -4.715}, {"member": "an A step (with a square microfacet) of Hf(0001)", "note": "Its own record lists a doubt.", "PBEsol": -6.032, "r²SCAN+rVV10": -6.075, "RPBE": -4.863}], "agreement": {"margin": 0.02, "all methods": {"on_each_member's_sign": {"agree": 2, "disagree": 0}, "on_each_pair's_order": {"agree": 1, "disagree": 0}}, "r²SCAN+rVV10 against PBEsol": {"on_each_member's_sign": {"agree": 2, "disagree": 0}, "on_each_pair's_order": {"agree": 1, "disagree": 0}, "mean_difference": -0.0275, "mean_absolute_difference_as_percent_of_the_mean_size": 0.5, "mean_absolute_difference_in_changes_between_members_as_percent_of_their_mean_size": 18.0}, "RPBE against PBEsol": {"on_each_member's_sign": {"agree": 2, "disagree": 0}, "on_each_pair's_order": {"agree": 1, "disagree": 0}, "mean_difference": 1.16, "mean_absolute_difference_as_percent_of_the_mean_size": 19.5, "mean_absolute_difference_in_changes_between_members_as_percent_of_their_mean_size": 14.0}}}]}